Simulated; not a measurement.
{"formula": "C4H2Ag2O4", "space_group": "P2_1/c", "property": "effective masses", "method": {"name": "r²SCAN+rVV10 without spin–orbit coupling or phonons, as the bare bands' conductivity masses, averaged over each edge's carriers at 300 K", "program": "The DFT code and BoltzTraP2 26.3.1", "known_error": "We have no test on bands as narrow as its holes', whose masses depend strongly on the functional, and whose real carriers often hop as small polarons, while in our tests the electrons' masses of 12 semiconductors were 8% off HSE06's."}, "notes": ["A carrier's mass is the harmonic mean over directions.", "The distance to the next band is the least at one k-point, among the states within 0.1 eV of the edge.", "Coordinates of k are in the reciprocal axes of the conventional cell.", "The remaining notes are on the crystal's structure and ground state.", "r²SCAN+rVV10 puts Cu's and Ag's filled d levels too high, so such a compound's gap is typically 0.8 to 1.5 eV too narrow, and can close."], "structure": {"cell": {"a": 5.207, "b": 9.065, "c": 11.188, "beta": 103.1}, "sites": [["Ag", "4e", 0.015, 0.1718, 0.4932], ["Ag", "4e", 0.426, 0.1316, 0.1096], ["H", "4e", 0.0238, 0.6864, 0.3004], ["H", "4e", 0.3888, 0.1973, 0.3496], ["C", "4e", 0.0121, 0.0455, 0.8561], ["C", "4e", 0.0988, 0.0881, 0.2155], ["C", "4e", 0.326, 0.0924, 0.3047], ["C", "4e", 0.4863, 0.5375, 0.8605], ["O", "4e", 0.1386, 0.6528, 0.6386], ["O", "4e", 0.2518, 0.0379, 0.9129], ["O", "4e", 0.2682, 0.0302, 0.6337], ["O", "4e", 0.3732, 0.6403, 0.904]], "relaxed_in": "r²SCAN+rVV10", "starting_structure": "a measured one from the Crystallography Open Database"}, "values": {"electron_mass_mₑ": 1.6, "electron_masses_by_direction_mₑ": {"at 11° from the normal to the ab plane": 0.92, "along b": 1.6, "at 11° from a": 7.1}, "electron_density_of_states_mass_mₑ": 2.9, "effective_density_of_conduction_states_at_300_K_per_cm3": 1.2e+20, "conduction_bottom_at": "near k = (0.17, 0, −0.11)", "distance_to_the_next_conduction_band_eV": 0.19, "hole_mass_mₑ": 3.4, "hole_masses_by_direction_mₑ": {"at 24° from [10−1]": 3.0, "along b": 3.3, "at 17° from [101]": 4.3}, "hole_density_of_states_mass_mₑ": 4.5, "effective_density_of_valence_states_at_300_K_per_cm3": 2.4e+20, "valence_top_at": "near k = (0.38, 0, −0.12)", "distance_to_the_next_valence_band_eV": 0.0}, "ground_state": {"method": "r²SCAN+rVV10", "program": "dft", "energy_above_hull_meV_per_atom": 265, "magnetic_order": "none"}, "run_times": {"this_property": ["r²SCAN+rVV10 single point with band energies, 7 runs (48 atoms, 20 k-points): from 9 s (bands at 2 k-points) to 68 s (bands at 320 k-points) on 16 vCPUs (AMD EPYC), summing to 4.5 min.", "BoltzTraP2, band interpolation and Boltzmann transport (48 atoms, 9 bands, 534 irreducible k-points): 19 s on 4 vCPUs (AMD EPYC).", "Together these used 73 vCPU-minutes."]}}